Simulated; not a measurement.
{"material": "amorphous SiO₂/largely crystalline HfO₂ with an oxide layer of 75% Tl and 25% Al", "family": "dipole layers between amorphous silica and largely crystalline hafnia", "design": {"dopant": "Al", "codopant": "Tl", "share": 75}, "added_cations_1e14_per_cm2": {"Al": 1.81, "Tl": 5.44}, "method": "Learned potentials made this structure. NEP89 quenched the two films, and PET-MAD relaxed them, and then, with every mass set to 25 u, melted the middle of the stack at 5000 K, held it at 3200 K for 4.5 ps, cooled it to 1400 K in 9 ps and then to 100 K, and relaxed it. r²SCAN at 500 eV (PAW, Γ point, dipole correction) then relaxed it for up to 12 steps, towards 0.12 eV/Å. Atoms tagged 0 stayed where the potentials put them, and those tagged 2 moved as one body. The undoped stacks' and crystalline oxides' values were calculated beforehand in the DFT code, with the same PAW files. A threshold shift is the vacuum step of a blank, which is the same stack with a layer of HfO₂, less this stack's.", "check_against_measurements": "This method missed its check: for six elements, differences between mean shifts were 0.32 V off, where 0.25 was allowed and predicting no change gives 0.44. That supports a large change's direction, and not its size. The other quantities are unchecked. Measured with Al alone, in other stacks: +40 mV for each 10¹⁴/cm² (Suarez-Segovia et al., IEEE Electron Device Letters), and +0.12 V for 0.56 nm of its oxide (Zheng et al., IEEE Transactions on Electron Devices, 2022). No measured shift was compared for Tl.", "limits": "There is no silicon channel, gate metal or fixed charge, and the layer was put at the interface by hand. The potentials have no explicit long-range electrostatics. PET-MAD's energies favour large dipoles more than r²SCAN's do, so it probably exaggerates differences between layers. The slab's free faces can set its gap. The melt's height is fixed by an assumed volume for each oxide, which the added thickness mostly repeats.", "note": "This is one small glass. Its step scatters from glass to glass by 0.6 to 1.2 V, depending on the layer, so only the mean of many is a prediction. A state's shares are as the DFT code divides it among the atoms, and another division would give other shares.", "zero_of_the_shifts": "The blank only adds HfO₂ to HfO₂, which should shift nothing, yet its vacuum step lies 0.26 ± 0.05 V from that of the stack with no layer, for an unknown cause. So the zero of these shifts is unsure by about that much, and those from the blank were mostly more negative than the measured ones.", "threshold_shift_of_all_cells_V": {"mean": -1.077, "standard_error": 0.091, "cells": 123, "mean_from_the_stack_with_no_layer": -0.815}, "r2SCAN": {"vacuum_step_hafnia_less_silica_eV": -0.294, "slab_gap_eV": 3.245, "highest_filled_state_shares": {"Si": 0.0, "O": 0.83, "Hf": 0.04, "Tl": 0.12, "Al": 0.0}, "lowest_empty_state_shares": {"Si": 0.01, "O": 0.34, "Hf": 0.06, "Tl": 0.59, "Al": 0.0}, "threshold_shift_V": -1.727, "largest_force_left_eV_per_angstrom": 0.093, "dopants": {"Al": {"effective_coordination_number": 3.99, "oxygen_bond_angstrom": 1.769, "share_of_its_oxygens_on_Si": 0.12, "share_of_its_oxygens_on_Hf": 0.88}, "Tl": {"effective_coordination_number": 3.4, "oxygen_bond_angstrom": 2.644, "share_of_its_oxygens_on_Si": 0.38, "share_of_its_oxygens_on_Hf": 0.67}}, "Si_O_Si_bridges": 46, "oxygens_on_one_Si": 4, "O_O_bonds": 0}, "structure_from_the_learned_potentials": {"cell_angstrom": [10.5, 10.5, 29.0], "elements": "Si O O Si O O Si O O O O O O O O O O O Si Si O Si O O O O Si Si O O Si O O Si Si O Si O Si Si O O O O Si Si O O O O O O O Si Si O O O Si Si Si O O Si O O O Si O O O Si O Hf Hf O Hf O O O Hf O O Hf O O O O O O Hf Hf Hf O O O O Hf O Hf Hf O O Hf Hf O O Hf O Hf Hf O Hf O Hf O Hf O O O O O Hf O O Hf O O O Hf O O O O O O O O O O O Hf O Hf Tl Tl O Al O O O O Tl Tl O Tl Tl Al", "tags": "11011001011100100110111101100100010001010000011110010010001101101000101011122212211221222112121122221112122112222112111122112212112121122122111211111111111111", "positions_angstrom": [[4.177, 9.776, 11.643], [3.628, 6.858, 9.738], [6.627, 9.704, 5.503], [9.097, 0.7, 10.878], [7.747, 6.58, 12.436], [6.718, 4.893, 7.697], [4.509, 2.993, 8.41], [5.884, 2.942, 9.298], [7.6, 8.615, 7.795], [10.393, 0.152, 11.776], [5.392, 5.969, 11.464], [8.479, 10.122, 9.815], [5.556, 5.339, 5.36], [1.045, 4.351, 6.02], [4.29, 9.954, 10.034], [8.348, 3.036, 8.36], [1.243, 9.675, 5.634], [7.462, 4.966, 10.2], [1.177, 5.628, 11.366], [0.204, 8.68, 6.41], [4.095, 8.189, 11.975], [7.022, 0.152, 12.944], [2.717, 10.412, 12.119], [0.211, 5.778, 12.602], [4.457, 6.346, 7.479], [7.814, 0.996, 11.793], [3.96, 6.702, 11.306], [7.862, 9.688, 6.58], [9.864, 2.401, 6.323], [1.0, 4.085, 10.757], [4.021, 10.445, 8.52], [7.293, 3.114, 5.912], [2.915, 6.08, 5.386], [0.695, 2.734, 9.926], [3.371, 5.82, 8.542], [4.822, 3.277, 6.83], [7.117, 3.914, 8.94], [9.376, 7.772, 9.745], [1.555, 5.878, 6.276], [6.926, 6.309, 11.032], [3.652, 4.265, 8.959], [3.831, 10.454, 5.399], [1.917, 5.953, 7.857], [3.85, 1.557, 8.609], [6.113, 4.17, 6.358], [1.408, 0.082, 11.13], [6.92, 7.719, 10.177], [1.016, 6.713, 10.129], [8.764, 7.432, 14.866], [1.891, 1.73, 6.252], [5.171, 9.845, 7.538], [1.666, 1.482, 10.348], [8.015, 0.734, 7.068], [0.844, 2.901, 6.757], [7.57, 7.642, 13.746], [9.223, 9.119, 5.902], [2.683, 10.059, 7.684], [0.941, 3.118, 8.37], [0.437, 8.106, 9.488], [8.044, 8.596, 9.365], [2.395, 0.167, 6.197], [2.742, 5.831, 11.919], [7.663, 9.163, 13.1], [8.362, 2.306, 6.889], [1.326, 9.23, 10.26], [4.749, 7.971, 5.48], [0.517, 7.113, 6.019], [4.431, 6.442, 5.865], [5.413, 10.455, 12.49], [0.293, 8.938, 8.017], [9.709, 2.093, 10.274], [5.069, 9.499, 5.939], [6.845, 10.452, 18.788], [3.312, 3.914, 18.029], [5.928, 1.861, 19.392], [3.529, 9.072, 21.821], [4.647, 7.324, 22.11], [6.012, 0.321, 23.582], [7.909, 2.242, 18.877], [3.528, 5.577, 21.821], [4.644, 0.323, 22.107], [9.95, 9.051, 17.924], [5.051, 3.774, 19.952], [7.31, 9.066, 23.21], [3.529, 2.075, 21.819], [7.272, 1.087, 14.222], [8.78, 5.57, 21.822], [6.056, 2.067, 21.624], [8.454, 0.317, 23.632], [5.281, 0.106, 16.406], [3.494, 7.362, 18.567], [2.062, 9.071, 23.214], [0.781, 5.609, 19.304], [3.205, 3.824, 23.634], [10.054, 7.252, 19.972], [0.618, 3.817, 17.727], [8.454, 3.815, 23.631], [4.644, 3.825, 22.107], [8.459, 7.318, 23.638], [7.307, 2.066, 23.208], [8.786, 0.346, 18.39], [10.208, 1.689, 17.835], [8.308, 0.127, 16.493], [2.059, 2.073, 23.21], [8.999, 7.594, 16.891], [0.763, 3.823, 23.583], [8.781, 9.066, 21.821], [5.962, 5.495, 19.509], [2.439, 0.573, 16.118], [9.898, 7.318, 22.113], [9.894, 3.818, 22.108], [0.81, 9.062, 21.63], [7.309, 5.567, 23.21], [7.448, 4.984, 18.395], [0.732, 8.865, 19.573], [3.211, 7.325, 23.64], [0.835, 2.38, 19.524], [7.216, 7.987, 17.402], [10.335, 1.567, 15.029], [2.166, 4.012, 19.734], [6.058, 9.064, 21.626], [6.017, 7.318, 23.584], [1.22, 2.125, 16.419], [2.335, 1.832, 18.326], [6.013, 3.821, 23.582], [2.059, 5.573, 23.213], [4.477, 0.532, 19.772], [0.806, 2.067, 21.626], [4.643, 8.76, 17.716], [8.968, 3.773, 17.889], [6.057, 5.568, 21.625], [4.656, 5.54, 17.948], [0.807, 5.567, 21.628], [9.978, 3.904, 19.936], [2.017, 7.24, 19.906], [3.205, 0.324, 23.632], [8.779, 2.066, 21.818], [6.158, 7.378, 14.447], [0.768, 7.318, 23.589], [0.763, 0.323, 23.583], [2.323, 9.273, 18.414], [3.678, 0.232, 17.787], [2.224, 5.915, 17.786], [9.895, 0.317, 22.108], [9.068, 4.192, 12.995], [0.694, 9.74, 14.671], [4.797, 2.391, 17.794], [6.264, 9.477, 17.401], [8.371, 3.132, 16.118], [2.67, 3.541, 16.132], [10.311, 0.305, 19.961], [9.773, 5.928, 17.612], [4.872, 2.03, 15.022], [6.224, 5.132, 15.725], [4.878, 7.161, 19.982], [4.17, 8.526, 14.963], [1.392, 5.689, 15.309], [8.559, 1.506, 15.404]]}, "structure_after_r2SCAN": {"cell_angstrom": [10.5, 10.5, 29.0], "elements": "Si O O Si O O Si O O O O O O O O O O O Si Si O Si O O O O Si Si O O Si O O Si Si O Si O Si Si O O O O Si Si O O O O O O O Si Si O O O Si Si Si O O Si O O O Si O O O Si O Hf Hf O Hf O O O Hf O O Hf O O O O O O Hf Hf Hf O O O O Hf O Hf Hf O O Hf Hf O O Hf O Hf Hf O Hf O Hf O Hf O O O O O Hf O O Hf O O O Hf O O O O O O O O O O O Hf O Hf Tl Tl O Al O O O O Tl Tl O Tl Tl Al", "tags": "11011001011100100110111101100100010001010000011110010010001101101000101011122212211221222112121122221112122112222112111122112212112121122122111211111111111111", "positions_angstrom": [[3.984, 9.68, 11.585], [3.536, 6.881, 9.716], [6.627, 9.704, 5.503], [8.956, 0.665, 10.953], [7.482, 6.548, 12.459], [6.718, 4.893, 7.697], [4.509, 2.993, 8.41], [5.89, 2.931, 9.278], [7.6, 8.615, 7.795], [10.277, 0.1, 11.788], [5.234, 5.891, 11.36], [8.286, 10.122, 9.881], [5.556, 5.339, 5.36], [1.045, 4.351, 6.02], [4.148, 9.85, 9.988], [8.348, 3.036, 8.36], [1.243, 9.675, 5.634], [7.409, 4.959, 10.204], [1.008, 5.605, 11.304], [0.204, 8.68, 6.41], [3.873, 8.112, 11.962], [6.73, 0.048, 12.955], [2.583, 10.379, 12.1], [-0.013, 5.876, 12.463], [4.457, 6.346, 7.479], [7.75, 0.896, 11.984], [3.801, 6.635, 11.283], [7.862, 9.688, 6.58], [9.864, 2.401, 6.323], [0.815, 4.042, 10.752], [4.021, 10.445, 8.52], [7.293, 3.114, 5.912], [2.915, 6.08, 5.386], [0.566, 2.695, 9.912], [3.371, 5.82, 8.542], [4.822, 3.277, 6.83], [7.117, 3.914, 8.94], [9.302, 7.813, 9.756], [1.555, 5.878, 6.276], [6.775, 6.273, 11.011], [3.652, 4.265, 8.959], [3.831, 10.454, 5.399], [1.917, 5.953, 7.857], [3.85, 1.557, 8.609], [6.113, 4.17, 6.358], [1.281, 0.05, 11.128], [6.82, 7.676, 10.146], [0.914, 6.658, 10.03], [8.136, 7.182, 14.996], [1.891, 1.73, 6.252], [5.171, 9.845, 7.538], [1.532, 1.437, 10.322], [8.015, 0.734, 7.068], [0.844, 2.901, 6.757], [7.073, 7.522, 13.778], [9.223, 9.119, 5.902], [2.683, 10.059, 7.684], [0.941, 3.118, 8.37], [0.365, 8.085, 9.474], [7.947, 8.59, 9.387], [2.395, 0.167, 6.197], [2.584, 5.74, 11.84], [7.368, 9.07, 13.238], [8.362, 2.306, 6.889], [1.232, 9.184, 10.286], [4.749, 7.971, 5.48], [0.517, 7.113, 6.019], [4.431, 6.442, 5.865], [5.245, 10.356, 12.3], [0.293, 8.938, 8.017], [9.579, 2.032, 10.288], [5.069, 9.499, 5.939], [5.779, 9.888, 18.819], [2.327, 3.325, 18.257], [4.857, 1.262, 19.535], [2.374, 8.508, 21.931], [3.491, 6.76, 22.22], [4.856, -0.243, 23.692], [6.81, 1.725, 18.975], [2.372, 5.013, 21.932], [3.489, -0.242, 22.217], [8.859, 8.551, 18.034], [3.925, 3.208, 20.02], [6.155, 8.502, 23.321], [2.374, 1.51, 21.93], [6.572, 0.978, 14.229], [7.624, 5.006, 21.932], [4.9, 1.502, 21.734], [7.299, -0.248, 23.742], [4.242, -0.489, 16.447], [2.384, 6.845, 18.704], [0.906, 8.507, 23.324], [-0.289, 5.066, 19.469], [2.05, 3.26, 23.744], [8.934, 6.714, 20.074], [-0.424, 3.327, 17.852], [7.299, 3.251, 23.741], [3.489, 3.261, 22.218], [7.304, 6.754, 23.748], [6.151, 1.502, 23.318], [7.714, -0.131, 18.43], [9.164, 1.212, 17.96], [7.362, -0.2, 16.527], [0.904, 1.509, 23.32], [8.006, 7.1, 17.012], [-0.392, 3.259, 23.694], [7.626, 8.502, 21.931], [4.861, 4.952, 19.636], [1.404, 0.006, 16.257], [8.743, 6.754, 22.223], [8.739, 3.254, 22.218], [-0.345, 8.497, 21.74], [6.154, 5.003, 23.321], [6.401, 4.539, 18.563], [-0.382, 8.328, 19.701], [2.055, 6.761, 23.75], [-0.24, 1.825, 19.662], [6.157, 7.454, 17.304], [9.437, 1.236, 15.123], [1.084, 3.455, 19.891], [4.902, 8.5, 21.736], [4.862, 6.754, 23.694], [0.249, 1.596, 16.582], [1.287, 1.265, 18.508], [4.858, 3.257, 23.692], [0.903, 5.009, 23.324], [3.413, -0.059, 19.911], [-0.35, 1.502, 21.736], [3.555, 8.192, 17.802], [7.907, 3.301, 18.059], [4.902, 5.004, 21.736], [3.602, 4.988, 18.056], [-0.348, 5.003, 21.738], [8.892, 3.353, 20.058], [0.911, 6.704, 20.052], [2.05, -0.24, 23.742], [7.623, 1.501, 21.928], [5.587, 7.256, 14.249], [-0.388, 6.753, 23.699], [-0.392, -0.241, 23.693], [1.243, 8.729, 18.569], [2.612, -0.336, 17.877], [1.163, 5.371, 17.953], [8.74, -0.247, 22.218], [8.904, 4.287, 13.018], [-0.223, 9.356, 14.452], [3.749, 1.741, 17.922], [5.16, 8.888, 17.484], [7.36, 2.794, 16.255], [1.717, 2.976, 16.348], [9.186, -0.24, 20.065], [8.734, 5.417, 17.737], [4.085, 1.574, 15.226], [5.322, 4.937, 15.893], [3.767, 6.608, 20.096], [3.408, 8.07, 14.861], [0.262, 4.979, 15.765], [7.704, 1.222, 15.536]]}, "run_times": ["melt and quench of 2 cells with the learned potential PET-MAD, 64 runs (158 atoms): 2,006 to 5,754 s each on 4 vCPUs (AMD EPYC, Intel Xeon).", "r²SCAN relaxation, 123 runs (158 atoms): 98 to 1,261 s each on 16 vCPUs (AMD EPYC, Intel Xeon).", "HSE06 single point, 4 runs (158 atoms): 378 to 661 s each on 16 vCPUs (AMD EPYC, Intel Xeon)."]}